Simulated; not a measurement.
{"formula": "C14H15N3", "space_group": "Cc", "property": "refractive index and optical absorption", "method": {"name": "r²SCAN+rVV10 by independent particles, moved to HSE06's gap, without excitons, local fields, phonons or spin–orbit coupling", "program": "dft", "known_error": "In our tests on three crystals of molecules or rare-gas atoms the refractive index was 6 to 9% too high, partly because their relaxed cells are denser than the measured ones."}, "notes": ["Local fields, which are strong in a molecule or a molecular ion, would lower the index most along its bonds, and can halve the birefringence.", "The onsets rest on HSE06's gap, which is too narrow in such crystals, and leave out excitons, which lower a real edge and so take back much of that error, or reverse it. In our two tests, that gap lay 0.3 and 0.4 eV above the measured edge of absorption.", "Coordinates of k are in the reciprocal axes of the conventional cell.", "The remaining notes are on the crystal's structure and ground state.", "In a crystal of molecules, the gap in r²SCAN+rVV10 was typically 35 to 45% narrower than by G₀W₀ in our tests."], "structure": {"cell": {"a": 10.809, "b": 12.367, "c": 9.298, "beta": 114.61}, "sites": [["C", "4a", 0, 0.0249, 0], ["C", "4a", 0, 0.2653, 0.0365], ["C", "4a", 0.0344, 0.373, 0.073], ["C", "4a", 0.0515, 0.185, 0.1536], ["C", "4a", 0.1235, 0.4034, 0.2254], ["C", "4a", 0.1404, 0.2167, 0.3069], ["C", "4a", 0.1768, 0.3245, 0.3413], ["C", "4a", 0.1951, 0.0919, 0.9493], ["C", "4a", 0.2299, 0.1271, 0.8275], ["C", "4a", 0.2932, 0.0955, 0.1056], ["C", "4a", 0.3245, 0.4074, 0.0218], ["C", "4a", 0.361, 0.1622, 0.8609], ["C", "4a", 0.4228, 0.134, 0.1377], ["C", "4a", 0.4581, 0.1664, 0.0167], ["H", "4a", 0.0602, 0.3055, 0.5434], ["H", "4a", 0.0297, 0.007, 0.7975], ["H", "4a", -0.009, 0.4347, -0.0174], ["H", "4a", 0.1508, 0.4876, 0.2526], ["H", "4a", 0.1532, 0.1251, 0.7065], ["H", "4a", 0.1833, 0.1553, 0.3979], ["H", "4a", 0.2478, 0.3467, 0.4601], ["H", "4a", 0.2693, 0.0664, 0.2007], ["H", "4a", 0.2721, 0.4793, 0.0354], ["H", "4a", 0.2503, 0.3504, 0.9432], ["H", "4a", 0.3876, 0.1857, 0.7647], ["H", "4a", 0.3748, 0.3687, 0.1376], ["H", "4a", 0.4336, 0.3837, 0.88], ["H", "4a", 0.4309, 0.2578, 0.4176], ["H", "4a", 0.498, 0.1368, 0.2592], ["N", "4a", 0.0096, 0.0776, 0.1261], ["N", "4a", 0.0647, 0.0484, 0.9043], ["N", "4a", 0.4185, 0.4366, 0.9539]], "relaxed_in": "r²SCAN+rVV10", "starting_structure": "a measured one from the Crystallography Open Database"}, "values": {"refractive_index_at_long_wavelengths": 1.81, "electronic_permittivity": 3.29, "refractive_index_at_589_nm": 1.87, "refractive_index_at_589_nm_by_polarisation": {"at 13° from a": 1.81, "along b": 1.87, "at 37° from c": 1.92}, "birefringence_at_long_wavelengths": 0.097, "birefringence_at_589_nm": 0.103, "abbe_number": 19, "onset_of_direct_absorption_at_1_per_μm_eV": 4.42, "onset_above_band_gap_eV": 0.05, "onset_of_direct_absorption_at_10_per_μm_eV": 4.46, "direct_absorption_at_589_nm_per_μm": 0, "efficiency_of_an_ideal_solar_cell_0.5_μm_thick_by_direct_absorption_percent": 0.0}, "ground_state": {"method": "r²SCAN+rVV10", "program": "dft", "energy_above_hull_meV_per_atom": 158, "magnetic_order": "none"}, "notes_on_the_results": {"notes": ["Every transition is moved up by 0.76 eV, which makes the least direct gap 4.42 eV, as in HSE06. The band gap in HSE06 is 4.37 eV, and without phonons nothing is absorbed between the two.", "The transition across r²SCAN+rVV10's least direct gap, at the zone-boundary point k = (0.5, 0.5, −0.5), is weak: its Kane energy 2|p|²/m is 0.39 eV, as a mean over polarisations. The first transition at that point whose mean Kane energy is 1 eV or more lies 0.28 eV higher. But absorption is strong just above that gap, so the transition across the least direct gap doesn't describe the edge.", "The polarisations' onsets lie close together: their spread, from where one reaches 1 per μm to where all do, is 0.04 eV.", "Up to 11 eV, the mean ε₂, smoothed by 0.1 eV, has peaks of 4.7 at 4.8 eV, 3.7 at 6.1 eV and 1.5 at 7.6 eV.", "The remaining notes are on the crystal's structure and ground state.", "Its volume ends 8% smaller than in the measured structure from which it began. The calculation leaves out thermal and zero-point expansion."]}, "run_times": {"this_property": ["HSE06 single point with band energies (64 atoms, 12 k-points, bands at 3 k-points): 33 s on 16 vCPUs (AMD EPYC).", "r²SCAN+rVV10 single point with independent-particle optics (64 atoms, 36 k-points, 18-point k-mesh for the optics, 230 bands, k·p interpolation between the k-points): 40 s on 16 vCPUs (AMD EPYC).", "r²SCAN+rVV10 single point with independent-particle optics (64 atoms, 36 k-points, 1 k-point for the optics, 93 empty bands): 41 s on 16 vCPUs (AMD EPYC).", "Together these used 30 vCPU-minutes."]}}